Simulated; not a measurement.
{"formula": "FeCO3", "space_group": "C2/c", "property": "electronic permittivity and Born charges", "method": {"name": "HSE06 perturbation theory, with the ions held, on the structure from r²SCAN+U (U = 2.5 eV on Fe), in its magnetic order and averaged over that order's domains", "program": "dft", "known_error": "In our tests of HSE06 on 15 magnetic insulators, beside four in which it gave no value or didn't finish, the electronic permittivity was typically 6% from the measured one, and no crystal's mean error was much over 10%, except in two compounds of Eu, whose values were 20 and 51% too high."}, "notes": ["The indices and the reflectance, at normal incidence, hold well below the gap and above the vibrations, and the polarisability is by Clausius and Mossotti's relation. A single permittivity is a mean over directions, and the single index and the reflectance follow from the mean electronic permittivity. The principal indices are listed lowest first, and the birefringence is their spread.", "Tensors have x along a and y in the plane of a and b, and a Born tensor is that of the atom at its site's listed position, with a row for each direction of the field. An element's sites are numbered in the structure's order.", "The structure's stability wasn't tested in HSE06.", "The remaining notes are on the crystal's structure and ground state.", "In our tests on oxides, the gap in r²SCAN with a U missed measured ones by 0.5 eV on average, and was about as often too wide as too narrow.", "r²SCAN+U can choose the wrong magnetic order, or give one to a crystal that really has none.", "With a U, an order of the d orbitals can distort a crystal far more than it really does."], "values": {"electronic_permittivity": 3.19, "refractive_index": 1.79, "principal_refractive_indices": [1.634, 1.851, 1.866], "birefringence": 0.232, "reflectance_below_the_gap": 0.08, "electronic_polarisability_Å3_per_formula_unit": 4.94, "electronic_permittivity_tensor": [[3.48, 0, 0], [0, 3.43, 0], [0, 0, 2.67]], "born_charges_e": [{"site": "Fe", "mean": 2.45, "tensor": [[2.57, -0.2, -0.08], [0.28, 2.43, 0.08], [-0.06, 0.09, 2.33]]}, {"site": "C", "mean": 2.46, "tensor": [[3.5, 0, 0.01], [0, 3.43, 0], [-0.04, 0, 0.43]]}, {"site": "O1", "mean": -1.63, "tensor": [[-1.32, 0, -0.29], [0, -2.67, 0], [-0.23, 0, -0.91]]}, {"site": "O2", "mean": -1.63, "tensor": [[-2.38, -0.62, 0.19], [-0.61, -1.6, -0.26], [0.17, -0.19, -0.93]]}]}, "measured": ["Measured on FeCO3 (calcite type, R-3c): refractive index 1.789 (geometric mean of ordinary (twice) and extraordinary indices).", "Measured on FeCO3 (siderite, R-3c): refractive index 1.79 (at 589 nm, mean of principal indices).", "Measured on FeCO3 (siderite, R-3c): size of the birefringence 0.234 (at 589 nm).", "Measured on FeCO3 (siderite, R-3c): size of the birefringence 0.24 (at 589 nm).", "Measured on FeCO3 (siderite, R-3c): size of the birefringence 0.239 (at 589 nm)."], "structure": {"cell": {"a": 8.058, "b": 4.747, "c": 5.788, "beta": 117.78}, "sites": [["Fe", "4c", 0.25, 0.25, 0], ["C", "4e", 0, 0.2476, 0.25], ["O", "4e", 0, 0.9765, 0.25], ["O", "8f", 0.1376, 0.3827, 0.2484]], "relaxed_in": "r²SCAN+U (U = 2.5 eV on Fe)", "starting_structure": "a measured one from the Crystallography Open Database"}, "ground_state": {"method": "r²SCAN+U", "program": "dft", "energy_above_hull_meV_per_atom": 0, "magnetic_order": "antiferromagnetic"}, "notes_on_the_results": {"notes": ["The remaining notes are on the crystal's structure and ground state.", "The crystal's relaxation began in space group R-3c with 10 atoms in the primitive cell, and didn't keep that symmetry."]}, "run_times": {"this_property": ["HSE06 single point (10 atoms, 3×3×3 k-mesh, spin-polarised): 4.4 min on 16 vCPUs (AMD EPYC).", "HSE06 DFPT permittivity and Born charges with their ground state (10 atoms, 3×3×3 k-mesh, 4×4×4 k-mesh for the field's response in a reduced basis, 6×6×6 k-mesh for the sum of the electric susceptibility, 18-point k-mesh for the exact exchange in that response, spin-polarised): 28 min on 16 vCPUs (AMD EPYC).", "Together these used 8.5 vCPU-hours."]}}